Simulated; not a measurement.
{"formula": "Cs3Co2Br8", "space_group": "R-3m", "property": "relaxed structure and formation energy", "method": {"name": "r²SCAN+U+rVV10 (U = 2.3 eV on Co)", "program": "dft", "known_error": "On oxides and halides with a U in our tests, it missed measured formation enthalpies by 0.03 eV per atom and volumes by 2% on average. Its competing phases and elements may have used any of our builds. Put on one zero, their energies agreed within 0.13 meV per atom in nine of ten, but about one magnetic run in fifty ended in another state."}, "notes": ["A learned potential took the relaxation's first steps, and DFT finished it. No distortion of lower symmetry was looked for, except any that an order of spins or orbitals brings, so the crystal may be unstable against one.", "The hull is built from a list of measured and predicted phases of these elements, in the same method. Most of those were relaxed by a learned potential and then loosely by DFT, which in a few left the potential's cell as it was.", "The energies of the metals with a U, and of O₂, F₂ and Cl₂, each have a shift that is fitted to measured formation enthalpies.", "The states at the Fermi level are averaged over about 0.1 eV.", "A label such as Cs1 counts that element's sites, in the structure's order.", "The formation energy is relative to bcc Cs, Co's fitted energy and solid Br₂.", "Our list of phases has no other structure of this formula, so none was compared.", "r²SCAN+U+rVV10 can choose the wrong magnetic order, or give one to a crystal that really has none."], "caution": "Some of these results are doubtful; see the notes after them.", "structure": {"cell": {"a": 7.363, "c": 29.771}, "sites": [["Cs", "3a", 0, 0, 0], ["Cs", "6c", 0, 0, 0.2081], ["Co", "6c", 0, 0, 0.4059], ["Br", "6c", 0, 0, 0.3262], ["Br", "18h", 0.172, 0.828, 0.5629]], "relaxed_in": "r²SCAN+U+rVV10 (U = 2.3 eV on Co)", "before_relaxation": {"source": "a calculated one from the Alexandria database", "space_group": "R-3m", "cell": {"a": 7.722, "c": 30.313}, "sites": [["Cs", "3a", 0, 0, 0], ["Cs", "6c", 0, 0, 0.2108], ["Co", "6c", 0, 0, 0.4098], ["Br", "6c", 0, 0, 0.3324], ["Br", "18h", 0.1664, 0.8336, 0.5638]]}}, "values": {"formation_energy_eV_per_atom": -1.248, "energy_above_hull_meV_per_atom": 66, "band_gap_eV": 0.0, "states_at_fermi_level_per_eV_per_atom": 0.62, "unenhanced_sommerfeld_coefficient_mJ_per_K2_per_mol_of_atoms": 1.46, "density_g_per_cm3": 4.12, "volume_Å3_per_atom": 35.84, "magnetic_order": "ferromagnetic", "kind_of_order_is_decided_in_this_method": false, "net_moment_μB_per_formula_unit": 5.0, "dimensions_of_bonding": 3, "is_polar": false, "nearest_neighbours_Å": {"Co–Br": 2.37, "Cs–Br": 3.52}, "neighbours": {"Cs1": "12 Br (6 at 3.71 and 6 at 4.26 Å)", "Cs2": "10 Br (1 at 3.52, 3 at 3.73 and 6 at 3.74 Å)", "Co": "4 Br (1 at 2.37 and 3 at 2.38 Å) [CoBr₄ tetrahedron, angles 106 to 113°]", "Br1": "1 Co at 2.37 Å and 4 Cs (1 at 3.52 and 3 at 4.26 Å)", "Br2": "1 Co at 2.38 Å and 4 Cs (1 at 3.71, 1 at 3.73 and 2 at 3.74 Å)"}, "lowest_mixture_of_other_formulas": [{"formula": "CsCoBr3", "space_group": "P6_3/mmc", "share_of_atoms": 0.577, "formation_energy_eV_per_atom": -1.277, "structure_is_by_analogy": true}, {"formula": "Cs2CoBr4", "space_group": "Pnma", "share_of_atoms": 0.269, "formation_energy_eV_per_atom": -1.516, "structure_is_from": "the Materials Project"}, {"formula": "CsBr3", "space_group": "Pnma", "share_of_atoms": 0.154, "formation_energy_eV_per_atom": -1.102, "structure_is_from": "the Materials Project"}], "energy_above_that_mixture_meV_per_atom": 66}, "notes_on_the_results": {"notes": ["The magnetic order is undecided, since the lowest states are too close to rank with confidence.", "Occupations of the d shells' natural orbitals, out of 1 for each spin, with U = 2.3 eV on Co: Co, majority 1.00 × 3, 0.98 × 2 and minority 0.99 × 2, 0.13 × 3.", "The electrons with a U may settle in several states, and this is the lowest that a search found in this cell.", "The crystal comes out as a metal with its U, which suits insulators: a U favours moments, and an order of charges or orbitals that would open a gap can be missed."]}, "run_times": {"relaxation_and_ground_state": ["The learned potential PET-OMat, first guess at the structure, which DFT may not use (13 atoms): 10 s on 4 vCPUs (Intel Xeon).", "r²SCAN+U+rVV10 single point (13 atoms, 25 k-points, spin-polarised): 2.1 min on 4 vCPUs (Intel Xeon).", "r²SCAN+U+rVV10 search for the lowest filling of the orbitals, 2 runs (13 atoms, 2×2×2 k-mesh, spin-polarised, light settings): 63 s to 9.0 min each on 4 vCPUs (Intel Xeon).", "r²SCAN+U+rVV10 single point, 6 runs (13 atoms): from 13 s (16 k-points, spin-polarised, light settings) to 39 s (49 k-points, spin-polarised, light settings) on 4 vCPUs (Intel Xeon), summing to 2.6 min.", "r²SCAN+U+rVV10 single point, 14 runs (spin-polarised, light settings): from 10 s (13 atoms, 49 k-points) to 81 s (52 atoms, 64 k-points) on 16 vCPUs, summing to 7.6 min.", "r²SCAN+U+rVV10 relaxation, 3 runs (13 atoms, spin-polarised): from 31 s (108 k-points, 7 steps) to 95 s (196 k-points, 2 steps) on 16 vCPUs, summing to 3.2 min.", "r²SCAN+U+rVV10 single point with band energies, 2 runs (13 atoms, 196 k-points, spin-polarised): 16 s (bands at 34 k-points) and 19 s (bands at 68 k-points) on 16 vCPUs (AMD EPYC).", "Together these used 4.0 vCPU-hours."]}}